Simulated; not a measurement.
{"formula": "Cs2SnAs2O6", "space_group": "P-3m1", "property": "lattice thermal conductivity", "of": {"temperature_K": 300}, "method": {"name": "the phonons' Boltzmann equation with three-phonon, four-phonon and isotope scattering, and wave-like tunnelling between branches, on forces from r²SCAN", "program": "The DFT code, phono3py 4.13 and FourPhonon 1.3, with our own scripts for the force constants", "known_error": "In our test of r²SCAN near 300 K on 44 crystals that are bonded in three dimensions, it lay typically 13% above single crystals' measured values and 50% above polycrystals', and one in ten was off by a factor of 2."}, "notes": ["The crystal is taken as perfectly ordered, and any mixing of its elements on one kind of site, as in a solid solution, would usually lower the conductivity, and greatly if their masses differ widely.", "The conductivity is a mean over directions, for the perfect lattice as it is at 0 K, whether or not that survives to this temperature.", "The force constants were fitted to the forces in 92 randomly displaced supercells, with Born charges found by perturbation theory with r²SCAN.", "The strongest bonds set the cubic forces' share, which says little of a loosely held atom.", "The carriers' medians are weighted by the heat that each mode carries, and that of the free path needn't be the product of the other two. These medians follow whichever modes still carry the heat, so more scattering can raise them.", "The carriers' speed along a direction is only its part that way, and the figures that name no direction are of the mean.", "Branches are counted from the lowest at each wavevector.", "The phonons' mesh has 847 wavevectors, and a listed mode's share of the heat is that of all its equivalent wavevectors together. The modes nearest Γ also stand for the longer waves that the mesh misses, so their shares, and those of the lowest frequencies, depend on the mesh.", "Tunnelling between branches is in the conductivity, and is left out of the shares of the heat and of the medians.", "Wavevectors q are in the reciprocal axes of the conventional cell.", "The values leave out spin–orbit coupling.", "The remaining notes are on the crystal's structure and ground state.", "The gap in r²SCAN is typically 20 to 30% too narrow, by our tests."], "values": {"conductivity_W_per_m_K": 2.3, "conductivity_by_axis_W_per_m_K": {"a": 3.2, "b": 3.2, "c": 0.62}, "isotopically_pure_conductivity_W_per_m_K": 2.3, "conductivity_in_100_nm_grains_W_per_m_K": 1.9, "conductivity_by_axis_within_one_100_nm_grain_W_per_m_K": {"a": 2.6, "b": 2.6, "c": 0.51}, "frequency_below_which_heat_is_carried_in_100_nm_grains_cm-1": {"50%": 103, "90%": 310}, "percent_of_heat_by_the_lowest_three_branches_in_100_nm_grains": 30, "lattice_thermal_diffusivity_mm2_per_s": 1.3, "isochoric_heat_capacity_MJ_per_m3_K": 1.82, "heat_carriers": {"median_free_path_nm": 8.0, "median_speed_km_per_s": 2.2, "median_lifetime_ps": 3.2, "percent_of_heat_capacity_that_carries_half_the_heat": 3.8}, "heat_carriers_along_the_best_direction": {"median_speed_km_per_s": 1.8, "median_lifetime_ps": 3.1, "percent_of_heat_capacity_that_carries_half_the_heat": 2.0}, "heat_carriers_along_the_worst_direction": {"median_speed_km_per_s": 1.1, "median_lifetime_ps": 6.5, "percent_of_heat_capacity_that_carries_half_the_heat": 0.6}, "frequency_below_which_heat_is_carried_cm-1": {"50%": 81, "90%": 257}, "percent_of_heat_by_frequency_cm-1": {"0 to 100": 57, "100 to 200": 29, "200 to 300": 6, "300 to 400": 3, "400 to 500": 1, "500 to 600": 1, "over 600": 4}, "percent_of_heat_by_branch": {"1": 9, "2": 15, "3": 17, "4": 6, "5": 4, "6": 2, "7 to 33": 48}, "modes_that_carry_the_most_heat": [{"branch": 3, "at": "q = (1/11, 0, 0)", "equivalent_wavevectors": 6, "frequency_cm-1": 31, "speed_km_per_s": 4.0, "lifetime_ps": 36, "percent_of_heat": 6.7}, {"branch": 2, "at": "q = (1/11, 0, 0)", "equivalent_wavevectors": 6, "frequency_cm-1": 18, "speed_km_per_s": 2.5, "lifetime_ps": 75, "percent_of_heat": 5.6}, {"branch": 3, "at": "q = (1/11, 0, 1/7)", "equivalent_wavevectors": 6, "frequency_cm-1": 33, "speed_km_per_s": 3.7, "lifetime_ps": 20, "percent_of_heat": 2.9}, {"branch": 3, "at": "q = (0, 1/11, 1/7)", "equivalent_wavevectors": 6, "frequency_cm-1": 34, "speed_km_per_s": 3.8, "lifetime_ps": 15, "percent_of_heat": 2.3}, {"branch": 1, "at": "q = (1/11, 0, 0)", "equivalent_wavevectors": 6, "frequency_cm-1": 11, "speed_km_per_s": 1.9, "lifetime_ps": 34, "percent_of_heat": 1.4}, {"branch": 2, "at": "q = (0, 1/11, 1/7)", "equivalent_wavevectors": 6, "frequency_cm-1": 20, "speed_km_per_s": 2.2, "lifetime_ps": 22, "percent_of_heat": 1.2}, {"branch": 2, "at": "q = (1/11, 0, 1/7)", "equivalent_wavevectors": 6, "frequency_cm-1": 22, "speed_km_per_s": 2.4, "lifetime_ps": 20, "percent_of_heat": 1.2}, {"branch": 3, "at": "q = (0, 0, 1/7)", "equivalent_wavevectors": 2, "frequency_cm-1": 14, "speed_km_per_s": 2.1, "lifetime_ps": 44, "percent_of_heat": 0.9}], "heat_capacity_weighted_anharmonic_linewidth_percent_of_frequency": 2.4, "cubic_forces_at_classical_thermal_displacements_percent_of_harmonic": 17, "four_phonon_percent_of_heat_carrying_phonons_scattering": 12, "tunnelling_percent_of_conductivity": 8}, "structure": {"cell": {"a": 5.618, "c": 7.396}, "sites": [["Cs", "2d", "1/3", "2/3", 0.3854], ["Sn", "1a", 0, 0, 0], ["As", "2d", "1/3", "2/3", 0.9366], ["O", "6i", 0.171, 0.829, 0.8247]], "relaxed_in": "r²SCAN", "starting_structure": "a calculated one, made by putting other elements into a structure from the Materials Project or the Crystallography Open Database and relaxing it with the learned potential PET-OMat"}, "ground_state": {"method": "r²SCAN", "program": "dft", "energy_above_hull_meV_per_atom": 11, "magnetic_order": "none"}, "notes_on_the_results": {"notes": ["The conductivity would be 14% higher without four-phonon scattering, and 1% lower in the relaxation-time approximation.", "Our own correction for the longest sound waves, which phono3py's mesh samples poorly, gives 8% of the conductivity.", "The grains' walls are taken to scatter every phonon. The conductivity in grains includes 0.18 W/(m K) of tunnelling, which was calculated again with the walls' scattering added to the modes' widths. The values by axis within one grain include tunnelling.", "Tunnelling isn't calculated again for the mean values without four-phonon scattering and with one isotope of each element, but is held at 0.18 W/(m K).", "By the fitted force constants, the lowest optical mode at Γ is 54 cm⁻¹, moving the atoms mostly perpendicular to c, with 58% of its kinetic energy on Cs, 18% on As, 14% on Sn and 10% on O; and the lowest mode of the waves that double the cell, at A, is 30 cm⁻¹, moving the atoms mostly perpendicular to c, with 39% of its kinetic energy on As, 31% on Sn and 24% on O. Under 40 cm⁻¹ the fit can be off by tens of cm⁻¹, and can hide a weak instability. A mode can be low because its atoms are heavy, so these shares needn't show which atom is held most loosely.", "A separate calculation of its harmonic spectrum, by frozen waves, found no imaginary mode at its own wavevectors."]}, "run_times": {"this_property": ["Drawing of randomly displaced supercells: 1 s on 4 vCPUs (AMD EPYC).", "r²SCAN single point, 58 runs: from 6 s (33 atoms, 6 k-points) to 74 s (55 atoms, 4 k-points) on 4 vCPUs, summing to 22 min.", "r²SCAN single point, 38 runs: from 5 s (44 atoms, 2×2×2 k-mesh) to 25 s (55 atoms, 6 k-points) on 16 vCPUs, summing to 8.3 min.", "r²SCAN DFPT permittivity and Born charges with their ground state (11 atoms, 48 k-points, further k-points of its own for the field's response): 18 s on 16 vCPUs (Intel Xeon).", "phono3py and FourPhonon, phonon Boltzmann transport with three-phonon scattering and randomly sampled four-phonon processes, after a fit of force constants to given forces (11 atoms, 847 three-phonon q-points): 3.5 min on 16 vCPUs (AMD EPYC).", "Together these used 4.7 vCPU-hours."]}}